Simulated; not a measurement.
{"formula": "Hf5Ga6", "space_group": "Cmmm", "property": "orbital make-up of the electronic states", "method": {"name": "r²SCAN, with Löwdin's projections of the states", "program": "our DFT code", "known_error": "In our tests on 61 crystals, our DFT code and VASP agreed within 0.05 eV on a centre and 1 point on a share nine times in ten, but another choice of orbitals often changes a share by 10 to 60% of itself, and typically moves a centre by 0.1 eV, or by 0.3 for an early metal's d and 0.7 for a metal's p."}, "notes": ["Our DFT code projects the states on free atoms' orbitals, made orthogonal by Löwdin's method, and our own script averages over energy, so counts and shares are approximate.", "A shell's centre is the mean energy of the middle 80% of its filled states, over all its element's atoms, and its marks are the means around their 10% and 90% points. Its count includes its share of the bonds, so a formally empty shell has one too.", "Energies are from the Fermi level, and states are counted down to −17 eV. A shell may have gaps between its marks, so its centre is a mean and needn't be a level. Weight in a distant band can pull a mark far out, and the centre too.", "Densities of states are of both spins, and are converged to about 5%, except beside narrow peaks and in dips. Those at the Fermi level are averaged over about 0.1 eV, so beside a steep edge they take in its tail.", "The rest of the states lies in shells that aren't named, such as most elements' outer s, or in no orbital, as between the atoms. Most metals' empty p shells aren't projected on, so their neighbours' counts and shares take in part of that weight.", "These states are calculated without spin–orbit coupling, which would split Hf 5d."], "structure": {"cell": {"a": 3.827, "b": 27.397, "c": 3.816}, "sites": [["Hf", "2a", 0, 0, 0], ["Hf", "4i", 0, 0.3802, 0], ["Hf", "4j", 0, 0.1962, 0.5], ["Ga", "4i", 0, 0.2795, 0], ["Ga", "4j", 0, 0.0959, 0.5], ["Ga", "4j", 0, 0.4576, 0.5]], "relaxed_in": "r²SCAN", "starting_structure": "a calculated one from the Alexandria database"}, "values": {"filled_shells": {"Hf 5d": {"electrons_per_atom": 3.0, "centre_eV": -1.9, "lower_mark_eV": -6.1, "upper_mark_eV": -0.3}, "Ga 4s": {"electrons_per_atom": 1.0, "centre_eV": -7.24, "lower_mark_eV": -9.9, "upper_mark_eV": -3.3}, "Ga 4p": {"electrons_per_atom": 2.4, "centre_eV": -3.12, "lower_mark_eV": -7.6, "upper_mark_eV": -1.0}}, "states_at_the_fermi_level_per_eV_per_atom": 0.45, "mean_states_per_eV_per_atom_in_ranges_from_the_fermi_level": {"−1.5 to 0 eV": 0.66, "−0.3 to 0 eV": 0.5, "0 to 0.3 eV": 0.36, "0 to 1.5 eV": 0.31}, "shares_at_the_fermi_level_percent": {"Hf 5d": 80, "Ga 4p": 16, "Ga 4s": 1, "the rest": 3}, "states_at_the_fermi_level_per_eV_per_atom_of_its_element": {"Hf 5d": 0.79, "Ga 4s": 0.006, "Ga 4p": 0.13}}, "ground_state": {"method": "r²SCAN", "program": "our DFT code", "energy_above_hull_meV_per_atom": 41, "magnetic_order": "none"}, "notes_on_the_results": {"notes": ["Within 1.5 eV of the Fermi level the density of states, per eV and atom and averaged over about 0.1 eV, is highest (0.81) at −1.35 eV. It stays above half of that from −2.73 to +0.08 eV, which reaches beyond those 1.5 eV. Within 1.5 eV of the Fermi level it is lowest (0.19) at +1.05 eV."]}, "run_times": {"this_property": ["Our DFT code, r²SCAN single point with density of states (11 atoms, 9×9×9 k-mesh, 17×17×17 k-mesh for the density of states): 84 s on 16 vCPUs (AMD EPYC)."]}}